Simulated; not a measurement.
{"material": "ScIn₃ on SiGe(001)", "family": "metallic compounds on silicon and germanium", "design": {"semiconductor": "SiGe", "face": "(001)", "contact": "ScIn3"}, "name": "ScIn₃ on SiGe(001)", "semiconductor": "SiGe", "semiconductor_face": "(001)", "contact": "ScIn3", "contact_structure": "relaxed from COD 1539387", "contact_space_group": "Pm-3m", "spin": "none, so any magnetic order is left out", "terminating_element": null, "segregated_element": null, "method": "Periodic cells of alternating semiconductor and contact, each with two interfaces and its own orientation of the contact, which takes the strain. The learned potential PET-MAD chose each cell's endings and arrangement. Our DFT code then relaxed all but the semiconductor's middle in r²SCAN (PAW, 480 eV). A barrier joins r²SCAN's Fermi level to the bulk's HSE06 band edges through the electrostatic potential in that middle, with spin–orbit coupling in the valence edge. It and the interface energy are means of the cell's two interfaces. The interface energy is against the bulk semiconductor and the strained contact, whose strain energy is the learned potential's, at the chemical potentials given, which are in the middle of any range that is left free, and against the pure element for any added atoms. That with no reservoir has each cell at the potentials that favour it least, of those that the two crystals allow. A relaxation has settled once its forces are under 0.12 eV/Å and the next step promises under 0.03 eV, or once they are under 0.35 eV/Å and two steps have gained under 0.03 eV.", "check_against_measurements": {"summary": "This method failed its comparison with measurements on such contacts. Against published barriers of 12 compound contacts on Si and Ge, half of them sputtered nitrides and most with one reading, it was 0.30 eV off (root mean square). The difference between two contacts was 0.36 eV off, which is worse than the 0.26 eV of predicting none, and had the right sign in only 7 of 18 pairs that differ by 0.2 eV or more. Three of the nitrides, including the worst miss, had an amorphous layer at the interface, which the calculation lacks, but it fails without them too. SiGe and interface energies are unchecked. So these values are this method's, and aren't known to be a real contact's.", "properties": {}}, "notes": ["every interface is clean and at 0 K; the search lets the outer 3 to 4 Å of each crystal mix, which for a reactive metal can take up most or all of the contact, as that may be only 11 Å thick", "the search is short and can miss the lowest arrangement, and the barriers have no image lowering or band bending", "the k-mesh is shifted to leave out the zone's centre, so states at a band's very edge aren't sampled; a negative barrier means that the Fermi level lies in the band, and its size is rough", "VASP supplied the band edges' small steps from the k-mesh to the true extrema, and the spin–orbit shift", "SiGe is an ordered crystal, which stands for the alloy with equal parts"], "electron_barrier_eV": 0.26, "hole_barrier_eV": 0.78, "hse06_band_gap_eV": 1.03, "interface_energy_J_per_m2": 0.64, "interface_energy_with_no_reservoir_J_per_m2": 1.07, "values_are": "means over the cells", "cells_without_a_result": 0, "barrier_standard_error_eV": 0.1, "barrier_standard_error_is": "from the 0.14 eV by which such a contact's cells usually scatter", "chemical_potentials_against_the_elements_eV": {"Si": 0.01, "Ge": 0.01, "Sc": -0.83, "In": -0.27}, "cells": [{"contact_face": "(100)", "contact_strains_percent": [-2.3, -2.3], "area_angstrom2": 76.9, "formula": "Ge45In40Sc19Si40", "electron_barrier_eV": 0.2, "hole_barrier_eV": 0.84, "interface_energy_J_per_m2": 0.61, "rough_electron_barriers_at_the_semiconductors_upper_and_lower_faces_from_the_field_in_its_middle_eV": [0.26, 0.13], "depth_of_the_deepest_atom_whose_bonding_differs_from_the_bulks_angstrom": 4.2, "k_mesh": [4, 4, 1], "largest_force_eV_per_angstrom": 0.056, "relaxation_settled": true, "thickest_mixed_layer_angstrom": 0.8, "contact_atoms": 59, "contact_atoms_over_3.6_angstrom_from_the_semiconductors": 40, "structure_from_the_learned_potential": {"lattice_angstrom": [[3.921, 7.841, 0.0], [-7.841, 3.921, 0.0], [-0.875, 0.739, 40.497]], "species": ["In", "In", "In", "In", "In", "In", "In", "In", "Sc", "Sc", "In", "In", "In", "Sc", "In", "Sc", "Ge", "Ge", "Ge", "Ge", "Ge", "Sc", "Sc", "Si", "Si", "Si", "Si", "Si", "Ge", "Ge", "Ge", "Ge", "Ge", "Si", "Si", "Si", "Si", "Si", "Ge", "Ge", "Ge", "Ge", "Ge", "Si", "Si", "Si", "Si", "Si", "Ge", "Ge", "Ge", "Ge", "Ge", "Si", "Si", "Si", "Si", "Si", "Ge", "Ge", "Ge", "Ge", "Ge", "Si", "Si", "Si", "Si", "Si", "Ge", "Ge", "Ge", "Ge", "Ge", "Si", "Si", "Si", "Si", "Si", "Ge", "Ge", "Ge", "Ge", "Ge", "Si", "Si", "Si", "Si", "Si", "Ge", "Ge", "Ge", "Ge", "Ge", "Si", "Si", "Si", "Si", "Si", "Sc", "Ge", "Ge", "Ge", "Ge", "Ge", "In", "In", "Sc", "In", "In", "Sc", "Sc", "Sc", "In", "In", "In", "In", "In", "In", "In", "In", "Sc", "Sc", "Sc", "Sc", "In", "In", "In", "In", "In", "In", "In", "In", "In", "In", "In", "In", "Sc", "Sc", "Sc", "Sc", "In", "In", "In", "In"], "cartesian_positions_angstrom": [[-5.982, 4.165, -15.156], [-2.1, 2.11, -15.068], [-3.0, 5.249, -15.002], [2.824, 7.004, -15.021], [0.885, 3.191, -14.972], [-1.092, 9.018, -14.994], [-3.984, 8.112, -14.936], [-0.107, 6.094, -14.862], [-4.154, 3.521, -12.908], [0.13, 0.679, -12.754], [-1.1, 3.548, -12.71], [-5.176, 6.539, -12.558], [0.793, 8.292, -12.589], [1.883, 5.533, -12.451], [-2.526, 9.306, -12.34], [-1.875, 6.331, -12.188], [-3.963, 5.108, -10.543], [-4.028, 10.766, -10.53], [0.051, 4.822, -10.48], [-3.828, 2.458, -10.454], [0.008, 2.126, -10.369], [-3.824, 7.9, -9.905], [-0.115, 7.665, -9.749], [1.957, 5.847, -9.208], [-1.949, 5.724, -9.219], [-1.999, 9.924, -9.18], [-5.824, 5.815, -9.068], [-1.943, 2.005, -8.988], [-5.812, 7.822, -7.662], [-1.986, 7.848, -7.668], [1.94, 7.815, -7.656], [-5.886, 3.906, -7.601], [-1.976, 3.931, -7.579], [-0.02, 7.836, -6.256], [-3.932, 3.925, -6.22], [-3.905, 7.844, -6.232], [-0.018, -0.007, -6.253], [0.032, 3.931, -6.27], [-3.921, 1.96, -4.852], [-3.921, 5.881, -4.852], [-3.921, 9.802, -4.852], [0.0, 1.96, -4.852], [0.0, 5.881, -4.852], [1.96, 5.881, -3.465], [-1.96, 1.96, -3.465], [-1.96, 5.881, -3.465], [-1.96, 9.802, -3.465], [-5.881, 5.881, -3.465], [1.96, 7.841, -2.079], [-1.96, 3.921, -2.079], [-1.96, 7.841, -2.079], [-5.881, 3.921, -2.079], [1.96, 3.921, -2.079], [-3.921, 7.841, -0.693], [0.0, 0.0, -0.693], [0.0, 3.921, -0.693], [0.0, 7.841, -0.693], [-3.921, 3.921, -0.693], [-3.921, 9.802, 0.693], [0.0, 1.96, 0.693], [0.0, 5.881, 0.693], [-3.921, 1.96, 0.693], [-3.921, 5.881, 0.693], [-1.96, 5.881, 2.079], [-1.96, 9.802, 2.079], [-5.881, 5.881, 2.079], [1.96, 5.881, 2.079], [-1.96, 1.96, 2.079], [-1.96, 7.841, 3.465], [-5.881, 3.921, 3.465], [1.96, 3.921, 3.465], [1.96, 7.841, 3.465], [-1.96, 3.921, 3.465], [0.0, 3.921, 4.852], [0.0, 7.841, 4.852], [-3.921, 3.921, 4.852], [-3.921, 7.841, 4.852], [0.0, 0.0, 4.852], [-0.005, 5.881, 6.246], [-3.923, 1.96, 6.24], [-3.92, 5.88, 6.246], [-3.919, 9.8, 6.241], [0.005, 1.958, 6.246], [-1.968, 1.984, 7.619], [1.965, 5.848, 7.62], [-1.969, 5.915, 7.649], [-5.873, 5.839, 7.649], [-1.961, 9.797, 7.65], [1.957, 7.836, 8.945], [-1.994, 3.958, 9.002], [-5.851, 7.792, 9.004], [-5.909, 3.89, 9.09], [-1.937, 7.863, 9.093], [-0.003, 3.908, 10.313], [3.804, 7.78, 10.485], [0.108, 7.885, 10.487], [-3.893, 3.966, 10.54], [-3.956, 7.778, 10.546], [-1.973, 9.797, 11.299], [0.32, 5.824, 11.714], [-0.329, 1.99, 11.718], [-3.063, 2.041, 11.87], [-4.797, 9.704, 11.872], [-3.928, 5.87, 11.999], [-1.672, 5.028, 13.721], [-6.19, 6.724, 13.727], [-3.37, 7.93, 13.824], [-0.417, 8.458, 13.836], [-3.535, 11.123, 13.853], [-4.5, 3.818, 13.833], [1.337, 5.884, 14.192], [-1.351, 1.944, 14.191], [-3.931, 5.875, 16.158], [-1.967, 9.794, 16.24], [-1.042, 6.818, 16.268], [-6.815, 4.934, 16.27], [-0.011, 3.916, 16.274], [-4.823, 8.798, 16.373], [-3.031, 2.957, 16.369], [1.944, 7.837, 16.388], [-4.915, 3.93, 18.621], [-0.989, 1.973, 18.584], [-2.926, 7.821, 18.618], [0.971, 5.864, 18.589], [-5.865, 6.853, 18.57], [-1.994, 4.894, 18.575], [-3.901, 10.783, 18.595], [-0.027, 8.823, 18.602], [-3.931, 5.88, 20.893], [-0.011, 3.911, 20.878], [-1.962, 9.805, 20.903], [1.951, 7.84, 20.876], [-6.87, 4.911, 20.88], [-2.945, 2.933, 20.914], [-4.907, 8.824, 20.874], [-0.984, 6.842, 20.877], [-4.888, 3.932, 23.168], [-0.99, 1.956, 23.165], [-2.921, 7.848, 23.161], [0.954, 5.86, 23.154], [-5.862, 6.896, 23.202], [-1.955, 4.916, 23.223], [-3.943, 10.765, 23.168], [-0.011, 8.761, 23.21]]}, "structure_relaxed_in_r2scan": {"lattice_angstrom": [[3.921, 7.841, 0.0], [-7.841, 3.921, 0.0], [-0.853, 0.756, 40.496]], "species": ["In", "In", "In", "In", "In", "In", "In", "In", "Sc", "Sc", "In", "In", "In", "Sc", "In", "Sc", "Ge", "Ge", "Ge", "Ge", "Ge", "Sc", "Sc", "Si", "Si", "Si", "Si", "Si", "Ge", "Ge", "Ge", "Ge", "Ge", "Si", "Si", "Si", "Si", "Si", "Ge", "Ge", "Ge", "Ge", "Ge", "Si", "Si", "Si", "Si", "Si", "Ge", "Ge", "Ge", "Ge", "Ge", "Si", "Si", "Si", "Si", "Si", "Ge", "Ge", "Ge", "Ge", "Ge", "Si", "Si", "Si", "Si", "Si", "Ge", "Ge", "Ge", "Ge", "Ge", "Si", "Si", "Si", "Si", "Si", "Ge", "Ge", "Ge", "Ge", "Ge", "Si", "Si", "Si", "Si", "Si", "Ge", "Ge", "Ge", "Ge", "Ge", "Si", "Si", "Si", "Si", "Si", "Sc", "Ge", "Ge", "Ge", "Ge", "Ge", "In", "In", "Sc", "In", "In", "Sc", "Sc", "Sc", "In", "In", "In", "In", "In", "In", "In", "In", "Sc", "Sc", "Sc", "Sc", "In", "In", "In", "In", "In", "In", "In", "In", "In", "In", "In", "In", "Sc", "Sc", "Sc", "Sc", "In", "In", "In", "In"], "cartesian_positions_angstrom": [[-5.991, 4.152, -15.132], [-2.1, 2.119, -15.064], [-3.0, 5.234, -14.98], [2.816, 7.016, -14.998], [0.855, 3.169, -14.962], [-1.083, 9.034, -15.014], [-3.997, 8.097, -14.893], [-0.094, 6.08, -14.847], [-4.15, 3.518, -12.881], [0.128, 0.664, -12.702], [-1.135, 3.548, -12.681], [-5.24, 6.505, -12.493], [0.781, 8.274, -12.554], [1.923, 5.525, -12.412], [-2.517, 9.361, -12.373], [-1.867, 6.37, -12.175], [-3.94, 5.117, -10.538], [-4.035, 10.729, -10.516], [0.052, 4.827, -10.48], [-3.813, 2.396, -10.476], [0.015, 2.193, -10.342], [-3.776, 7.879, -9.911], [-0.094, 7.641, -9.702], [1.957, 5.811, -9.196], [-1.938, 5.751, -9.224], [-1.997, 9.884, -9.194], [-5.813, 5.82, -9.073], [-1.934, 2.008, -8.97], [-5.827, 7.816, -7.654], [-2.001, 7.838, -7.626], [1.958, 7.808, -7.652], [-5.881, 3.891, -7.63], [-1.974, 3.953, -7.593], [-0.01, 7.838, -6.249], [-3.933, 3.925, -6.225], [-3.923, 7.844, -6.216], [-0.001, -0.01, -6.248], [0.017, 3.927, -6.259], [-3.921, 1.96, -4.852], [-3.921, 5.881, -4.852], [-3.921, 9.802, -4.852], [0.0, 1.96, -4.852], [0.0, 5.881, -4.852], [1.96, 5.881, -3.465], [-1.96, 1.96, -3.465], [-1.96, 5.881, -3.465], [-1.96, 9.802, -3.465], [-5.881, 5.881, -3.465], [1.96, 7.841, -2.079], [-1.96, 3.921, -2.079], [-1.96, 7.841, -2.079], [-5.881, 3.921, -2.079], [1.96, 3.921, -2.079], [-3.921, 7.841, -0.693], [0.0, 0.0, -0.693], [0.0, 3.921, -0.693], [0.0, 7.841, -0.693], [-3.921, 3.921, -0.693], [-3.921, 9.802, 0.693], [0.0, 1.96, 0.693], [0.0, 5.881, 0.693], [-3.921, 1.96, 0.693], [-3.921, 5.881, 0.693], [-1.96, 5.881, 2.079], [-1.96, 9.802, 2.079], [-5.881, 5.881, 2.079], [1.96, 5.881, 2.079], [-1.96, 1.96, 2.079], [-1.96, 7.841, 3.465], [-5.881, 3.921, 3.465], [1.96, 3.921, 3.465], [1.96, 7.841, 3.465], [-1.96, 3.921, 3.465], [0.0, 3.921, 4.852], [0.0, 7.841, 4.852], [-3.921, 3.921, 4.852], [-3.921, 7.841, 4.852], [0.0, 0.0, 4.852], [0.002, 5.882, 6.238], [-3.926, 1.959, 6.243], [-3.923, 5.88, 6.239], [-3.921, 9.802, 6.243], [-0.005, 1.959, 6.237], [-1.966, 1.982, 7.616], [1.962, 5.855, 7.618], [-1.966, 5.912, 7.625], [-5.881, 5.843, 7.624], [-1.964, 9.798, 7.65], [1.958, 7.839, 8.956], [-1.99, 3.966, 8.987], [-5.859, 7.788, 8.986], [-5.902, 3.902, 9.075], [-1.946, 7.85, 9.076], [-0.004, 3.918, 10.312], [3.815, 7.769, 10.487], [0.099, 7.907, 10.485], [-3.887, 3.989, 10.51], [-3.965, 7.763, 10.514], [-1.966, 9.796, 11.301], [0.373, 5.851, 11.703], [-0.376, 1.985, 11.704], [-3.041, 2.098, 11.868], [-4.815, 9.656, 11.864], [-3.943, 5.876, 11.975], [-1.642, 4.962, 13.68], [-6.217, 6.794, 13.682], [-3.34, 7.876, 13.86], [-0.397, 8.407, 13.744], [-3.538, 11.183, 13.741], [-4.515, 3.877, 13.845], [1.335, 5.908, 14.208], [-1.359, 1.92, 14.205], [-3.931, 5.876, 16.188], [-1.965, 9.796, 16.187], [-1.033, 6.816, 16.259], [-6.825, 4.935, 16.247], [-0.006, 3.915, 16.296], [-4.841, 8.779, 16.371], [-3.02, 2.976, 16.354], [1.954, 7.836, 16.41], [-4.912, 3.92, 18.629], [-0.988, 1.968, 18.6], [-2.925, 7.83, 18.643], [0.966, 5.866, 18.621], [-5.863, 6.855, 18.567], [-1.992, 4.894, 18.578], [-3.918, 10.763, 18.592], [-0.01, 8.83, 18.598], [-3.919, 5.878, 20.894], [-0.008, 3.912, 20.892], [-1.962, 9.803, 20.897], [1.957, 7.839, 20.887], [-6.87, 4.902, 20.861], [-2.944, 2.943, 20.917], [-4.905, 8.815, 20.899], [-0.975, 6.851, 20.89], [-4.892, 3.935, 23.144], [-0.978, 1.944, 23.146], [-2.915, 7.841, 23.175], [0.956, 5.87, 23.17], [-5.859, 6.882, 23.204], [-1.958, 4.916, 23.225], [-3.942, 10.774, 23.164], [0.001, 8.775, 23.207]]}}, {"contact_face": "(110)", "contact_strains_percent": [7.0, 0.9], "area_angstrom2": 92.2, "formula": "Ge55In36Sc17Si48", "electron_barrier_eV": 0.32, "hole_barrier_eV": 0.71, "interface_energy_J_per_m2": 0.68, "k_mesh": [4, 2, 1], "largest_force_eV_per_angstrom": 0.096, "relaxation_settled": true, "thickest_mixed_layer_angstrom": 0.5, "contact_atoms": 53, "contact_atoms_over_3.6_angstrom_from_the_semiconductors": 31, "structure_from_the_learned_potential": {"lattice_angstrom": [[7.841, 0.0, 0.0], [0.0, 11.762, 0.0], [1.889, -3.117, 37.432]], "species": ["In", "Sc", "Sc", "In", "In", "Sc", "In", "In", "In", "In", "In", "In", "In", "Sc", "In", "Sc", "In", "Sc", "Sc", "Ge", "Ge", "Sc", "Ge", "Ge", "Ge", "Ge", "Si", "Si", "Si", "Si", "Si", "Si", "Ge", "Ge", "Ge", "Ge", "Ge", "Ge", "Si", "Si", "Si", "Si", "Si", "Si", "Ge", "Ge", "Ge", "Ge", "Ge", "Ge", "Si", "Si", "Si", "Si", "Si", "Si", "Ge", "Ge", "Ge", "Ge", "Ge", "Ge", "Si", "Si", "Si", "Si", "Si", "Si", "Ge", "Ge", "Ge", "Ge", "Ge", "Ge", "Si", "Si", "Si", "Si", "Si", "Si", "Ge", "Ge", "Ge", "Ge", "Ge", "Ge", "Si", "Si", "Si", "Si", "Si", "Si", "Ge", "Ge", "Ge", "Ge", "Ge", "Ge", "Si", "Si", "Si", "Si", "Si", "Si", "Ge", "Ge", "Ge", "Ge", "Ge", "Ge", "Si", "Si", "Si", "Si", "Si", "Si", "Ge", "Ge", "Ge", "Ge", "Ge", "Ge", "Sc", "Sc", "Sc", "Ge", "In", "In", "In", "In", "In", "In", "Sc", "Sc", "In", "In", "In", "Sc", "In", "In", "In", "In", "In", "In", "Sc", "Sc", "Sc", "In", "In", "In", "In", "In", "In", "In", "In", "In"], "cartesian_positions_angstrom": [[0.041, 11.014, -15.708], [0.057, 5.091, -15.624], [5.308, 9.057, -15.717], [2.674, 7.007, -15.514], [5.292, 3.17, -15.464], [2.614, 1.09, -15.49], [0.074, 8.094, -14.091], [2.738, 9.875, -14.083], [2.652, 4.16, -13.894], [5.068, 6.265, -13.712], [5.377, 0.355, -13.903], [0.106, 2.269, -13.878], [-0.034, 5.368, -12.735], [0.235, 11.045, -12.739], [5.363, 9.194, -12.688], [5.171, 3.468, -12.346], [2.88, 0.678, -12.27], [2.046, 7.982, -11.612], [1.972, 3.894, -10.909], [3.929, 5.986, -10.779], [0.061, 1.786, -10.767], [5.745, 11.75, -10.774], [3.773, 9.934, -10.524], [7.767, 9.597, -10.436], [7.88, 6.465, -10.305], [3.978, 2.175, -10.258], [5.792, 5.974, -9.194], [2.068, 5.93, -9.049], [1.906, 1.877, -9.029], [1.877, 9.754, -9.024], [6.054, 2.023, -9.02], [5.802, 9.696, -8.994], [5.905, 4.028, -7.705], [1.936, 3.899, -7.656], [1.972, 11.708, -7.622], [5.915, 11.748, -7.636], [1.993, 7.839, -7.577], [5.825, 7.778, -7.593], [3.945, 0.001, -6.255], [3.93, 3.922, -6.288], [3.917, 7.839, -6.191], [0.015, -0.004, -6.239], [-0.014, 3.942, -6.254], [-0.016, 7.831, -6.248], [3.921, 1.96, -4.852], [3.921, 5.881, -4.852], [3.921, 9.802, -4.852], [0.0, 1.96, -4.852], [0.0, 5.881, -4.852], [0.0, 9.802, -4.852], [5.881, 9.802, -3.465], [5.881, 1.96, -3.465], [5.881, 5.881, -3.465], [1.96, 9.802, -3.465], [1.96, 1.96, -3.465], [1.96, 5.881, -3.465], [5.881, 0.0, -2.079], [5.881, 3.921, -2.079], [5.881, 7.841, -2.079], [1.96, 0.0, -2.079], [1.96, 3.921, -2.079], [1.96, 7.841, -2.079], [0.0, 7.841, -0.693], [0.0, 0.0, -0.693], [0.0, 3.921, -0.693], [3.921, 7.841, -0.693], [3.921, 0.0, -0.693], [3.921, 3.921, -0.693], [0.0, 9.802, 0.693], [0.0, 1.96, 0.693], [0.0, 5.881, 0.693], [3.921, 9.802, 0.693], [3.921, 1.96, 0.693], [3.921, 5.881, 0.693], [1.96, 5.881, 2.079], [1.96, 9.802, 2.079], [1.96, 1.96, 2.079], [5.881, 5.881, 2.079], [5.881, 9.802, 2.079], [5.881, 1.96, 2.079], [1.96, 7.841, 3.465], [1.96, 0.0, 3.465], [1.96, 3.921, 3.465], [5.881, 7.841, 3.465], [5.881, 0.0, 3.465], [5.881, 3.921, 3.465], [3.921, 3.921, 4.852], [3.921, 7.841, 4.852], [3.921, 0.0, 4.852], [7.841, 3.921, 4.852], [7.841, 7.841, 4.852], [7.841, 0.0, 4.852], [3.921, 5.883, 6.236], [3.911, 9.788, 6.247], [3.923, 1.968, 6.247], [7.851, 5.891, 6.248], [7.84, 9.797, 6.234], [7.837, 1.952, 6.247], [5.878, 5.899, 7.62], [5.883, 9.772, 7.618], [1.958, 1.955, 7.641], [1.974, 5.893, 7.644], [1.944, 9.782, 7.641], [5.879, 1.956, 7.647], [1.902, 3.93, 9.018], [2.017, 11.741, 9.018], [5.859, 11.719, 9.0], [5.902, 3.951, 9.004], [1.959, 7.838, 9.068], [5.881, 7.836, 9.049], [0.02, 11.766, 10.324], [3.895, 3.903, 10.327], [7.823, 4.043, 10.485], [3.938, 11.628, 10.481], [3.944, 7.941, 10.483], [7.816, 7.728, 10.488], [7.732, 2.011, 11.72], [4.024, 1.89, 11.721], [0.136, 9.782, 11.748], [3.778, 5.887, 11.747], [7.687, 5.861, 12.164], [4.067, 9.808, 12.155], [6.161, 11.625, 12.626], [5.604, 4.038, 12.611], [1.957, 7.832, 12.641], [1.954, 1.946, 13.09], [2.076, 4.726, 13.796], [1.829, 10.925, 13.82], [7.018, 8.825, 14.127], [4.723, 6.855, 14.119], [7.294, 2.698, 14.514], [4.46, 1.215, 14.506], [7.371, 5.854, 15.299], [4.387, 9.836, 15.318], [7.128, 11.644, 15.705], [4.642, 4.046, 15.67], [1.939, 7.874, 15.618], [1.966, 1.966, 15.929], [1.942, 10.741, 17.139], [4.583, 6.921, 17.182], [7.158, 2.992, 17.433], [4.596, 0.907, 17.428], [7.129, 8.81, 17.225], [1.976, 4.958, 17.075], [7.216, 0.016, 18.849], [1.918, 7.834, 18.691], [4.528, 3.931, 18.776], [1.972, 1.97, 18.869], [4.55, 9.784, 18.736], [7.169, 5.91, 18.634], [7.134, 8.901, 20.367], [1.961, 4.926, 20.268], [4.591, 0.938, 20.47], [1.954, 10.783, 20.306], [4.57, 6.866, 20.267], [7.157, 2.98, 20.484]]}, "structure_relaxed_in_r2scan": {"lattice_angstrom": [[7.841, 0.0, 0.0], [0.0, 11.762, 0.0], [1.893, -3.067, 37.473]], "species": ["In", "Sc", "Sc", "In", "In", "Sc", "In", "In", "In", "In", "In", "In", "In", "Sc", "In", "Sc", "In", "Sc", "Sc", "Ge", "Ge", "Sc", "Ge", "Ge", "Ge", "Ge", "Si", "Si", "Si", "Si", "Si", "Si", "Ge", "Ge", "Ge", "Ge", "Ge", "Ge", "Si", "Si", "Si", "Si", "Si", "Si", "Ge", "Ge", "Ge", "Ge", "Ge", "Ge", "Si", "Si", "Si", "Si", "Si", "Si", "Ge", "Ge", "Ge", "Ge", "Ge", "Ge", "Si", "Si", "Si", "Si", "Si", "Si", "Ge", "Ge", "Ge", "Ge", "Ge", "Ge", "Si", "Si", "Si", "Si", "Si", "Si", "Ge", "Ge", "Ge", "Ge", "Ge", "Ge", "Si", "Si", "Si", "Si", "Si", "Si", "Ge", "Ge", "Ge", "Ge", "Ge", "Ge", "Si", "Si", "Si", "Si", "Si", "Si", "Ge", "Ge", "Ge", "Ge", "Ge", "Ge", "Si", "Si", "Si", "Si", "Si", "Si", "Ge", "Ge", "Ge", "Ge", "Ge", "Ge", "Sc", "Sc", "Sc", "Ge", "In", "In", "In", "In", "In", "In", "Sc", "Sc", "In", "In", "In", "Sc", "In", "In", "In", "In", "In", "In", "Sc", "Sc", "Sc", "In", "In", "In", "In", "In", "In", "In", "In", "In"], "cartesian_positions_angstrom": [[0.038, 10.992, -15.727], [0.034, 5.067, -15.612], [5.27, 9.001, -15.689], [2.652, 7.014, -15.571], [5.254, 3.136, -15.503], [2.622, 1.12, -15.491], [0.058, 8.069, -14.108], [2.673, 9.873, -14.122], [2.604, 4.185, -13.908], [5.047, 6.243, -13.791], [5.351, 0.353, -13.923], [0.05, 2.27, -13.884], [-0.111, 5.357, -12.713], [0.188, 11.053, -12.765], [5.324, 9.201, -12.703], [5.075, 3.5, -12.42], [2.881, 0.571, -12.218], [2.046, 7.945, -11.666], [2.0, 3.926, -10.948], [3.963, 5.978, -10.766], [0.105, 1.766, -10.769], [5.742, 11.739, -10.76], [3.789, 9.904, -10.539], [7.783, 9.593, -10.465], [7.902, 6.47, -10.313], [3.99, 2.176, -10.286], [5.813, 5.985, -9.172], [2.089, 5.934, -9.038], [1.925, 1.895, -9.013], [1.898, 9.758, -9.025], [6.068, 2.039, -9.021], [5.83, 9.702, -8.965], [5.909, 4.034, -7.698], [1.934, 3.902, -7.644], [1.976, 11.719, -7.626], [5.916, 11.763, -7.64], [2.0, 7.845, -7.586], [5.844, 7.778, -7.578], [3.946, 0.001, -6.251], [3.933, 3.921, -6.285], [3.92, 7.84, -6.188], [0.017, -0.003, -6.242], [-0.011, 3.942, -6.248], [0.003, 7.833, -6.24], [3.921, 1.96, -4.852], [3.921, 5.881, -4.852], [3.921, 9.802, -4.852], [0.0, 1.96, -4.852], [0.0, 5.881, -4.852], [0.0, 9.802, -4.852], [5.881, 9.802, -3.465], [5.881, 1.96, -3.465], [5.881, 5.881, -3.465], [1.96, 9.802, -3.465], [1.96, 1.96, -3.465], [1.96, 5.881, -3.465], [5.881, 0.0, -2.079], [5.881, 3.921, -2.079], [5.881, 7.841, -2.079], [1.96, 0.0, -2.079], [1.96, 3.921, -2.079], [1.96, 7.841, -2.079], [0.0, 7.841, -0.693], [0.0, 0.0, -0.693], [0.0, 3.921, -0.693], [3.921, 7.841, -0.693], [3.921, 0.0, -0.693], [3.921, 3.921, -0.693], [0.0, 9.802, 0.693], [0.0, 1.96, 0.693], [0.0, 5.881, 0.693], [3.921, 9.802, 0.693], [3.921, 1.96, 0.693], [3.921, 5.881, 0.693], [1.96, 5.881, 2.079], [1.96, 9.802, 2.079], [1.96, 1.96, 2.079], [5.881, 5.881, 2.079], [5.881, 9.802, 2.079], [5.881, 1.96, 2.079], [1.96, 7.841, 3.465], [1.96, 0.0, 3.465], [1.96, 3.921, 3.465], [5.881, 7.841, 3.465], [5.881, 0.0, 3.465], [5.881, 3.921, 3.465], [3.921, 3.921, 4.852], [3.921, 7.841, 4.852], [3.921, 0.0, 4.852], [7.841, 3.921, 4.852], [7.841, 7.841, 4.852], [7.841, 0.0, 4.852], [3.922, 5.881, 6.234], [3.916, 9.792, 6.247], [3.93, 1.967, 6.253], [7.851, 5.888, 6.246], [7.844, 9.801, 6.232], [7.832, 1.952, 6.253], [5.877, 5.893, 7.617], [5.892, 9.782, 7.618], [1.96, 1.958, 7.636], [1.978, 5.899, 7.639], [1.947, 9.776, 7.637], [5.881, 1.956, 7.669], [1.907, 3.932, 9.014], [2.018, 11.742, 9.01], [5.857, 11.715, 9.019], [5.907, 3.958, 9.016], [1.968, 7.838, 9.066], [5.889, 7.837, 9.031], [0.032, 11.768, 10.322], [3.896, 3.904, 10.325], [7.839, 4.048, 10.485], [3.922, 11.619, 10.487], [3.962, 7.938, 10.459], [7.818, 7.738, 10.463], [7.736, 2.013, 11.727], [4.026, 1.893, 11.73], [0.162, 9.776, 11.731], [3.773, 5.901, 11.721], [7.651, 5.905, 12.178], [4.12, 9.758, 12.184], [6.146, 11.627, 12.579], [5.625, 4.043, 12.58], [1.966, 7.84, 12.657], [1.961, 1.972, 13.123], [2.056, 4.783, 13.766], [1.854, 10.904, 13.789], [7.009, 8.836, 14.081], [4.73, 6.833, 14.082], [7.277, 2.701, 14.508], [4.477, 1.186, 14.502], [7.366, 5.848, 15.253], [4.366, 9.792, 15.247], [7.124, 11.632, 15.694], [4.629, 4.03, 15.666], [1.922, 7.869, 15.626], [1.96, 1.943, 15.935], [1.958, 10.75, 17.182], [4.586, 6.922, 17.176], [7.207, 2.975, 17.428], [4.568, 0.948, 17.428], [7.134, 8.818, 17.228], [1.962, 4.955, 17.106], [7.157, 0.008, 18.809], [1.935, 7.848, 18.682], [4.572, 3.951, 18.753], [1.969, 1.966, 18.885], [4.552, 9.787, 18.749], [7.168, 5.917, 18.664], [7.133, 8.907, 20.38], [1.963, 4.952, 20.277], [4.578, 0.97, 20.482], [1.933, 10.806, 20.334], [4.579, 6.886, 20.27], [7.15, 2.974, 20.47]]}}], "notes_on_the_results": {"notes": ["the search could add or remove atoms at the chemical potentials given, as if from a reservoir, and the interface energy includes what that gained; had the two crystals been their only source, with pure elements left over, the same cells would give 1.07 J/m², or less if those elements reacted in turn"]}, "run_times": ["structure search with the learned potential PET-MAD, 2 runs (144 to 156 atoms): 644 to 653 s each on 16 vCPUs (AMD EPYC).", "r²SCAN relaxation in our DFT code, 2 runs (144 to 156 atoms): 129 to 156 s each on 16 vCPUs (AMD EPYC, Intel Xeon).", "r²SCAN single point in our DFT code (144 atoms): 1,176 s on 16 vCPUs (AMD EPYC).", "r²SCAN single point in our DFT code (156 atoms): 176 s on 16 vCPUs (Intel Xeon)."]}